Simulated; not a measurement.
{"material": "InAs₀.₄₃₇₅P₀.₅₆₂₅/Hg₀.₃₁₂₅Cd₀.₂₅Mg₀.₄₃₇₅S₀.₇₅Se₀.₂₅ on InP(110)", "family": "junctions between semiconductors of different families", "design": {"substrate": "InP", "face": "110", "first": "InAs0.4375P0.5625", "second": "Hg0.3125Cd0.25Mg0.4375S0.75Se0.25"}, "junction": "InAs₀.₄₃₇₅P₀.₅₆₂₅/Hg₀.₃₁₂₅Cd₀.₂₅Mg₀.₄₃₇₅S₀.₇₅Se₀.₂₅ on InP(110)", "substrate": "InP", "face": "110", "method": "VASP. Each layer is strained to the substrate's lattice and relaxed in r²SCAN+rVV10. Its band edges are HSE06's, plus the shift that spin–orbit coupling gives the valence edge in r²SCAN. A superlattice of the two, relaxed in r²SCAN, lines them up. An alloy's conduction edge is the centre of its lowest unfolded valley. Its valence edge comes from the centre of its cell's three top levels, split again by the standard three-band formula, with its parents' calculated splitting under this strain and the cell's own strength of spin–orbit coupling.", "check_against_measurements": {"summary": "Against 14 measured junctions between families, the barrier for holes missed by 0.38 eV on average and by up to 0.75. Ten have germanium or its tin alloy as one side, six of them from one laboratory, and all ten steps came out too large in size. Only two join a III–V to a II–VI, and both came out about 0.2 eV too small. The other two, with silicon and copper chloride, came out 0.6 eV too small, and silicon-rich layers were left out of these rules after that was seen. Ten were measured on (001), where the offset depends on the interface's make-up, and all were calculated on (110). Barriers for electrons missed by 0.34 on average, their changes were no better than predicting none, and the gaps weren't scored.", "properties": {"barrier for holes": {"bar": "missed, with values 0.38 eV off on average against a bar of 0.34, though its error in a change is 0.17 where predicting no change has 0.49", "least_change_taken_as_resolved": "0.65 eV"}}, "failed": {"barrier for electrons": "an error in a change of 0.34 eV, against a bar of 0.17 and 0.33 for predicting no change"}}, "limits": "The atoms are at rest and the interfaces abrupt. Each layer is taken as coherent and uniform, whether or not it could be grown so. This method's gaps are mostly too small, by up to about 0.3 eV in cubic III–V compounds, 0.5 in cubic II–VI ones and 0.9 in ZnO, so it can close a narrow gap that is really open. Real interfaces between families mix and dope each other, which is left out. Against the centre of the top levels in cells of 256 atoms, in r²SCAN without spin–orbit coupling, an alloy's valence edge was mostly within 0.04 eV, but up to 0.12 too low in alloys of very unlike anions, whose highest, partly localised level lay up to 0.18 above it. The small cell also mixes the valleys, so the conduction edge can lie 0.3 eV above the cell's lowest level, and is then uncertain by about 0.1.", "definition": "A barrier is the step in energy that a carrier meets in passing from the first layer into the second, as the mean of the superlattice's two interfaces. For electrons it is the second layer's conduction edge less the first's, and for holes the first layer's valence edge less the second's.", "barriers_eV": {"HSE06": {"electrons": -0.074, "holes": 1.089}, "HSE06 with spin–orbit coupling": {"electrons": -0.074, "holes": 1.118}}, "alignment_as_calculated": "of type II, with electrons in the second layer and holes in the first, whose edges lie 0.85 eV apart, though its smaller barrier is near enough to zero for the method's error to change the type", "first_layer": {"material": "InAs0.4375P0.5625", "cell": "one special quasirandom structure of 32 atoms", "unstrained_a_by_Vegards_law_A": 5.973, "mean_strain_in_plane_percent": -1.47, "strain_along_growth_axis_percent": 1.08, "mean_tensile_stress_in_plane_GPa": -1.9, "mean_bond_lengths_A": {"In–As": 2.608, "In–P": 2.542}, "band_gap_eV": {"HSE06": 0.972, "HSE06 with spin–orbit coupling": 0.919}, "HSE06_valleys_above_conduction_edge_eV": {"Γ": [0.0], "L": [1.03, 1.03, 0.8, 0.8], "X": [1.19, 1.19, 1.05], "Δ": [1.26, 1.26, 1.13]}, "splitting_of_top_two_valence_bands_from_its_parents_under_this_strain_eV": 0.083, "small_cells_own_highest_level_above_the_valence_edge_eV": 0.009, "structure_before_relaxing": {"cell_A": [[8.323, 0.0, 0.0], [0.0, 11.77, 0.0], [0.0, 0.0, 8.523]], "symbols": ["In", "As", "In", "As", "In", "P", "In", "P", "In", "As", "In", "As", "In", "P", "In", "As", "In", "P", "In", "P", "In", "P", "In", "P", "In", "As", "In", "As", "In", "P", "In", "P"], "positions_A": [[0.0, 0.0, 1.065], [0.0, 1.471, 3.196], [2.081, 2.942, 3.196], [2.081, 4.414, 1.065], [0.0, 0.0, 5.327], [0.0, 1.471, 7.457], [2.081, 2.942, 7.457], [2.081, 4.414, 5.327], [0.0, 5.885, 1.065], [0.0, 7.356, 3.196], [2.081, 8.828, 3.196], [2.081, 10.299, 1.065], [0.0, 5.885, 5.327], [0.0, 7.356, 7.457], [2.081, 8.828, 7.457], [2.081, 10.299, 5.327], [4.161, 0.0, 1.065], [4.161, 1.471, 3.196], [6.242, 2.942, 3.196], [6.242, 4.414, 1.065], [4.161, 0.0, 5.327], [4.161, 1.471, 7.457], [6.242, 2.942, 7.457], [6.242, 4.414, 5.327], [4.161, 5.885, 1.065], [4.161, 7.356, 3.196], [6.242, 8.828, 3.196], [6.242, 10.299, 1.065], [4.161, 5.885, 5.327], [4.161, 7.356, 7.457], [6.242, 8.828, 7.457], [6.242, 10.299, 5.327]]}, "structure_after_relaxing": {"cell_A": [[8.323, 0.0, 0.0], [0.0, 11.77, 0.0], [0.0, 0.0, 8.538]], "symbols": ["In", "As", "In", "As", "In", "P", "In", "P", "In", "As", "In", "As", "In", "P", "In", "As", "In", "P", "In", "P", "In", "P", "In", "P", "In", "As", "In", "As", "In", "P", "In", "P"], "positions_A": [[-0.002, 0.061, 1.016], [-0.014, 1.479, 3.216], [2.121, 2.967, 3.253], [2.086, 4.386, 1.049], [-0.046, 0.015, 5.386], [-0.016, 1.489, 7.455], [2.084, 2.911, 7.425], [2.087, 4.392, 5.36], [-0.047, 5.885, 1.022], [-0.017, 7.312, 3.216], [2.079, 8.841, 3.202], [2.092, 10.298, 1.041], [-0.003, 5.838, 5.381], [-0.016, 7.322, 7.455], [2.086, 8.755, 7.468], [2.09, 10.3, 5.361], [4.165, 0.1, 1.062], [4.178, 1.483, 3.217], [6.205, 3.014, 3.203], [6.235, 4.385, 1.046], [4.207, 0.054, 5.344], [4.176, 1.482, 7.457], [6.238, 2.959, 7.469], [6.236, 4.387, 5.356], [4.207, 5.895, 1.016], [4.178, 7.313, 3.216], [6.243, 8.89, 3.253], [6.232, 10.292, 1.045], [4.164, 5.849, 5.386], [4.177, 7.321, 7.455], [6.236, 8.805, 7.423], [6.231, 10.3, 5.363]]}}, "second_layer": {"material": "Hg0.3125Cd0.25Mg0.4375S0.75Se0.25", "cell": "one special quasirandom structure of 32 atoms", "unstrained_a_by_Vegards_law_A": 5.85, "mean_strain_in_plane_percent": 0.6, "strain_along_growth_axis_percent": -0.8, "mean_tensile_stress_in_plane_GPa": 0.6, "mean_bond_lengths_A": {"Cd–S": 2.549, "Cd–Se": 2.638, "Hg–S": 2.57, "Hg–Se": 2.651, "Mg–S": 2.459, "Mg–Se": 2.556}, "band_gap_eV": {"HSE06": 1.987, "HSE06 with spin–orbit coupling": 1.964}, "HSE06_valleys_above_conduction_edge_eV": {"Γ": [0.0], "L": [1.56, 1.51, 1.74, 1.68], "X": [2.17, 2.17, 2.16], "Δ": [2.28, 2.29, 2.25]}, "splitting_of_top_two_valence_bands_from_its_parents_under_this_strain_eV": 0.036, "small_cells_own_highest_level_above_the_valence_edge_eV": 0.042, "structure_before_relaxing": {"cell_A": [[8.323, 0.0, 0.0], [0.0, 11.77, 0.0], [0.0, 0.0, 8.244]], "symbols": ["Mg", "S", "Hg", "Se", "Mg", "S", "Mg", "S", "Hg", "S", "Mg", "S", "Mg", "Se", "Mg", "S", "Hg", "S", "Hg", "S", "Cd", "Se", "Hg", "S", "Cd", "S", "Cd", "S", "Cd", "Se", "Mg", "S"], "positions_A": [[0.0, 0.0, 1.03], [0.0, 1.471, 3.091], [2.081, 2.942, 3.091], [2.081, 4.414, 1.03], [0.0, 0.0, 5.152], [0.0, 1.471, 7.213], [2.081, 2.942, 7.213], [2.081, 4.414, 5.152], [0.0, 5.885, 1.03], [0.0, 7.356, 3.091], [2.081, 8.828, 3.091], [2.081, 10.299, 1.03], [0.0, 5.885, 5.152], [0.0, 7.356, 7.213], [2.081, 8.828, 7.213], [2.081, 10.299, 5.152], [4.161, 0.0, 1.03], [4.161, 1.471, 3.091], [6.242, 2.942, 3.091], [6.242, 4.414, 1.03], [4.161, 0.0, 5.152], [4.161, 1.471, 7.213], [6.242, 2.942, 7.213], [6.242, 4.414, 5.152], [4.161, 5.885, 1.03], [4.161, 7.356, 3.091], [6.242, 8.828, 3.091], [6.242, 10.299, 1.03], [4.161, 5.885, 5.152], [4.161, 7.356, 7.213], [6.242, 8.828, 7.213], [6.242, 10.299, 5.152]]}, "structure_after_relaxing": {"cell_A": [[8.323, 0.0, 0.0], [0.0, 11.77, 0.0], [0.0, 0.0, 8.207]], "symbols": ["Mg", "S", "Hg", "Se", "Mg", "S", "Mg", "S", "Hg", "S", "Mg", "S", "Mg", "Se", "Mg", "S", "Hg", "S", "Hg", "S", "Cd", "Se", "Hg", "S", "Cd", "S", "Cd", "S", "Cd", "Se", "Mg", "S"], "positions_A": [[0.001, -0.024, 1.023], [-0.022, 1.309, 3.085], [2.045, 2.832, 3.143], [2.097, 4.364, 0.987], [0.002, -0.031, 5.131], [0.077, 1.365, 7.172], [1.971, 2.922, 7.093], [1.999, 4.425, 5.171], [0.002, 5.992, 1.059], [0.072, 7.406, 3.181], [2.077, 8.829, 3.081], [1.969, 10.247, 1.062], [0.001, 5.855, 5.069], [-0.008, 7.458, 7.072], [2.05, 8.98, 7.172], [2.0, 10.277, 5.088], [4.133, -0.116, 1.044], [4.176, 1.417, 3.097], [6.271, 2.884, 3.086], [6.274, 4.438, 1.053], [4.151, -0.128, 5.097], [4.111, 1.513, 7.153], [6.354, 2.946, 7.172], [6.291, 4.487, 5.1], [4.219, 5.927, 1.073], [4.123, 7.454, 3.104], [6.278, 8.829, 3.107], [6.327, 10.298, 1.01], [4.129, 5.852, 5.102], [4.143, 7.506, 7.171], [6.243, 8.941, 7.182], [6.316, 10.329, 5.174]]}}, "superlattice_before_relaxing": {"cell_A": [[8.323, 0.0, 0.0], [0.0, 11.77, 0.0], [0.0, 0.0, 33.491]], "symbols": ["In", "As", "In", "As", "In", "P", "In", "P", "In", "As", "In", "As", "In", "P", "In", "As", "In", "P", "In", "P", "In", "P", "In", "P", "In", "As", "In", "As", "In", "P", "In", "P", "In", "As", "In", "As", "In", "P", "In", "P", "In", "As", "In", "As", "In", "P", "In", "As", "In", "P", "In", "P", "In", "P", "In", "P", "In", "As", "In", "As", "In", "P", "In", "P", "Mg", "S", "Hg", "Se", "Mg", "S", "Mg", "S", "Hg", "S", "Mg", "S", "Mg", "Se", "Mg", "S", "Hg", "S", "Hg", "S", "Cd", "Se", "Hg", "S", "Cd", "S", "Cd", "S", "Cd", "Se", "Mg", "S", "Mg", "S", "Hg", "Se", "Mg", "S", "Mg", "S", "Hg", "S", "Mg", "S", "Mg", "Se", "Mg", "S", "Hg", "S", "Hg", "S", "Cd", "Se", "Hg", "S", "Cd", "S", "Cd", "S", "Cd", "Se", "Mg", "S"], "positions_A": [[8.32, 0.061, 1.016], [8.309, 1.479, 3.216], [2.121, 2.967, 3.253], [2.086, 4.386, 1.049], [8.276, 0.015, 5.386], [8.307, 1.489, 7.455], [2.084, 2.911, 7.425], [2.087, 4.392, 5.36], [8.275, 5.885, 1.022], [8.306, 7.312, 3.216], [2.079, 8.841, 3.202], [2.092, 10.298, 1.041], [8.32, 5.838, 5.381], [8.306, 7.322, 7.455], [2.086, 8.755, 7.468], [2.09, 10.3, 5.361], [4.165, 0.1, 1.062], [4.178, 1.483, 3.217], [6.205, 3.014, 3.203], [6.235, 4.385, 1.046], [4.207, 0.054, 5.344], [4.176, 1.482, 7.457], [6.238, 2.959, 7.469], [6.236, 4.387, 5.356], [4.207, 5.895, 1.016], [4.178, 7.313, 3.216], [6.243, 8.89, 3.253], [6.232, 10.292, 1.045], [4.164, 5.849, 5.386], [4.177, 7.321, 7.455], [6.236, 8.805, 7.423], [6.231, 10.3, 5.363], [8.32, 0.061, 9.555], [8.309, 1.479, 11.754], [2.121, 2.967, 11.791], [2.086, 4.386, 9.587], [8.276, 0.015, 13.924], [8.307, 1.489, 15.993], [2.084, 2.911, 15.963], [2.087, 4.392, 13.898], [8.275, 5.885, 9.56], [8.306, 7.312, 11.754], [2.079, 8.841, 11.74], [2.092, 10.298, 9.579], [8.32, 5.838, 13.919], [8.306, 7.322, 15.993], [2.086, 8.755, 16.006], [2.09, 10.3, 13.899], [4.165, 0.1, 9.601], [4.178, 1.483, 11.756], [6.205, 3.014, 11.741], [6.235, 4.385, 9.584], [4.207, 0.054, 13.882], [4.176, 1.482, 15.996], [6.238, 2.959, 16.007], [6.236, 4.387, 13.895], [4.207, 5.895, 9.555], [4.178, 7.313, 11.754], [6.243, 8.89, 11.791], [6.232, 10.292, 9.583], [4.164, 5.849, 13.924], [4.177, 7.321, 15.993], [6.236, 8.805, 15.961], [6.231, 10.3, 13.901], [0.001, 11.746, 18.1], [8.301, 1.309, 20.162], [2.045, 2.832, 20.22], [2.097, 4.364, 18.064], [0.002, 11.739, 22.208], [0.077, 1.365, 24.249], [1.971, 2.922, 24.17], [1.999, 4.425, 22.248], [0.002, 5.992, 18.136], [0.072, 7.406, 20.258], [2.077, 8.829, 20.157], [1.969, 10.247, 18.138], [0.001, 5.855, 22.146], [8.315, 7.458, 24.149], [2.05, 8.98, 24.249], [2.0, 10.277, 22.165], [4.133, 11.654, 18.121], [4.176, 1.417, 20.174], [6.271, 2.884, 20.163], [6.274, 4.438, 18.13], [4.151, 11.642, 22.174], [4.111, 1.513, 24.229], [6.354, 2.946, 24.249], [6.291, 4.487, 22.177], [4.219, 5.927, 18.15], [4.123, 7.454, 20.181], [6.278, 8.829, 20.184], [6.327, 10.298, 18.087], [4.129, 5.852, 22.179], [4.143, 7.506, 24.248], [6.243, 8.941, 24.259], [6.316, 10.329, 22.251], [0.001, 11.746, 26.307], [8.301, 1.309, 28.369], [2.045, 2.832, 28.427], [2.097, 4.364, 26.271], [0.002, 11.739, 30.415], [0.077, 1.365, 32.456], [1.971, 2.922, 32.377], [1.999, 4.425, 30.455], [0.002, 5.992, 26.343], [0.072, 7.406, 28.465], [2.077, 8.829, 28.364], [1.969, 10.247, 26.346], [0.001, 5.855, 30.353], [8.315, 7.458, 32.356], [2.05, 8.98, 32.456], [2.0, 10.277, 30.372], [4.133, 11.654, 26.328], [4.176, 1.417, 28.381], [6.271, 2.884, 28.37], [6.274, 4.438, 26.337], [4.151, 11.642, 30.381], [4.111, 1.513, 32.437], [6.354, 2.946, 32.456], [6.291, 4.487, 30.384], [4.219, 5.927, 26.357], [4.123, 7.454, 28.388], [6.278, 8.829, 28.391], [6.327, 10.298, 26.294], [4.129, 5.852, 30.386], [4.143, 7.506, 32.455], [6.243, 8.941, 32.466], [6.316, 10.329, 30.458]]}, "superlattice_after_relaxing": {"cell_A": [[8.323, 0.0, 0.0], [0.0, 11.77, 0.0], [0.0, 0.0, 33.491]], "symbols": ["In", "As", "In", "As", "In", "P", "In", "P", "In", "As", "In", "As", "In", "P", "In", "As", "In", "P", "In", "P", "In", "P", "In", "P", "In", "As", "In", "As", "In", "P", "In", "P", "In", "As", "In", "As", "In", "P", "In", "P", "In", "As", "In", "As", "In", "P", "In", "As", "In", "P", "In", "P", "In", "P", "In", "P", "In", "As", "In", "As", "In", "P", "In", "P", "Mg", "S", "Hg", "Se", "Mg", "S", "Mg", "S", "Hg", "S", "Mg", "S", "Mg", "Se", "Mg", "S", "Hg", "S", "Hg", "S", "Cd", "Se", "Hg", "S", "Cd", "S", "Cd", "S", "Cd", "Se", "Mg", "S", "Mg", "S", "Hg", "Se", "Mg", "S", "Mg", "S", "Hg", "S", "Mg", "S", "Mg", "Se", "Mg", "S", "Hg", "S", "Hg", "S", "Cd", "Se", "Hg", "S", "Cd", "S", "Cd", "S", "Cd", "Se", "Mg", "S"], "positions_A": [[8.332, 0.072, 1.08], [8.322, 1.578, 3.222], [2.122, 3.089, 3.262], [2.08, 4.355, 0.982], [8.278, 0.113, 5.398], [8.307, 1.585, 7.477], [2.082, 3.012, 7.443], [2.089, 4.498, 5.382], [8.354, 5.914, 1.185], [8.318, 7.455, 3.273], [2.085, 8.991, 3.171], [2.098, 10.327, 0.942], [8.325, 5.947, 5.412], [8.308, 7.436, 7.475], [2.088, 8.867, 7.487], [2.093, 10.402, 5.372], [4.157, 0.101, 1.21], [4.171, 1.59, 3.273], [6.211, 3.092, 3.271], [6.249, 4.524, 1.168], [4.209, 0.151, 5.382], [4.179, 1.59, 7.479], [6.243, 3.062, 7.506], [6.239, 4.497, 5.402], [4.139, 5.909, 1.146], [4.174, 7.442, 3.254], [6.246, 9.027, 3.225], [6.231, 10.342, 0.982], [4.164, 5.961, 5.414], [4.178, 7.432, 7.484], [6.237, 8.914, 7.439], [6.232, 10.397, 5.373], [8.322, 0.162, 9.584], [8.31, 1.587, 11.785], [2.115, 3.085, 11.81], [2.084, 4.494, 9.603], [8.274, 0.151, 13.976], [8.31, 1.447, 16.148], [2.023, 2.917, 15.939], [2.087, 4.488, 13.941], [8.277, 5.994, 9.565], [8.307, 7.412, 11.757], [2.083, 8.937, 11.787], [2.092, 10.394, 9.617], [8.319, 5.931, 13.908], [8.305, 7.475, 15.925], [2.107, 8.848, 16.022], [2.087, 10.423, 13.937], [4.164, 0.198, 9.604], [4.176, 1.61, 11.731], [6.211, 3.127, 11.769], [6.238, 4.497, 9.615], [4.205, 0.165, 13.821], [4.174, 1.577, 15.925], [6.299, 2.963, 15.993], [6.234, 4.482, 13.943], [4.207, 6.001, 9.578], [4.178, 7.401, 11.791], [6.241, 8.983, 11.817], [6.232, 10.392, 9.61], [4.164, 5.964, 13.984], [4.18, 7.418, 16.057], [6.212, 8.904, 15.943], [6.232, 10.425, 13.911], [0.006, 11.635, 18.14], [8.3, 1.193, 20.196], [2.054, 2.697, 20.227], [2.067, 4.36, 18.138], [0.008, 11.625, 22.235], [0.074, 1.273, 24.244], [1.975, 2.811, 24.162], [2.001, 4.312, 22.241], [-0.044, 6.069, 17.925], [0.066, 7.286, 20.216], [2.066, 8.717, 20.181], [2.028, 10.191, 18.181], [0.007, 5.734, 22.094], [8.308, 7.327, 24.115], [2.048, 8.832, 24.226], [1.996, 10.164, 22.17], [4.127, 11.805, 17.824], [4.169, 1.281, 20.12], [6.253, 2.753, 20.136], [6.269, 4.358, 18.109], [4.149, 11.532, 22.139], [4.107, 1.399, 24.205], [6.341, 2.853, 24.223], [6.295, 4.373, 22.137], [4.231, 5.907, 18.077], [4.111, 7.351, 20.18], [6.271, 8.71, 20.178], [6.285, 10.24, 18.097], [4.132, 5.738, 22.162], [4.159, 7.398, 24.23], [6.257, 8.838, 24.231], [6.321, 10.225, 22.233], [0.006, 11.649, 26.279], [8.301, 1.182, 28.349], [2.044, 2.701, 28.394], [2.096, 4.257, 26.255], [-0.003, 11.643, 30.411], [0.028, 1.399, 32.356], [1.986, 2.865, 32.351], [2.003, 4.327, 30.403], [-0.006, 5.88, 26.324], [0.068, 7.311, 28.45], [2.062, 8.743, 28.323], [1.959, 10.135, 26.299], [-0.0, 5.731, 30.305], [8.317, 7.285, 32.389], [2.054, 8.818, 32.33], [1.995, 10.185, 30.32], [4.125, 11.547, 26.312], [4.171, 1.279, 28.395], [6.265, 2.751, 28.364], [6.265, 4.321, 26.329], [4.154, 11.552, 30.446], [4.149, 1.505, 32.448], [6.352, 3.112, 32.662], [6.304, 4.366, 30.352], [4.218, 5.823, 26.342], [4.107, 7.368, 28.368], [6.27, 8.734, 28.34], [6.334, 10.203, 26.253], [4.149, 5.706, 30.315], [4.16, 7.359, 32.414], [6.262, 8.813, 32.39], [6.32, 10.221, 30.421]]}, "run_times": ["r²SCAN+rVV10 relaxation of a strained layer in VASP, 2 runs (32 atoms): 2,061 to 2,787 s each on 16 vCPUs (AMD EPYC).", "r²SCAN and HSE06 levels of a strained layer in VASP, 2 runs (32 atoms): 1,636 to 2,287 s each on 16 vCPUs (AMD EPYC).", "r²SCAN levels of a strained layer, without and with spin–orbit coupling, in VASP, 2 runs (32 atoms): 653 to 783 s each on 16 vCPUs (AMD EPYC).", "r²SCAN relaxation of the superlattice in VASP (128 atoms): 4,380 s on 60 vCPUs (AMD EPYC)."]}